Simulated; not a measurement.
{"formula": "LuBiO4", "space_group": "C2/c", "property": "quasiparticle band gap", "method": {"name": "G₀W₀ from r²SCAN with the DFT code's correction for the incomplete basis and the self-energy's off-diagonal terms, without phonons or spin–orbit coupling, but for the values that name the coupling", "program": "The DFT code, with the basis correction and the off-diagonal terms from", "known_error": "In our tests on 3 compounds of Lu, G₀W₀ from r²SCAN with the basis correction and the self-energy's diagonal alone was 0.5 eV (8%) wider than the one measured band gap, of 5.79 eV. It lay from 0 to 0.12 eV below the 2 measured optical gaps, which excitons can lower, and differed from them by 4% in the median. Spin–orbit coupling was included in 2 of those tests. This record also has the off-diagonal terms, which usually narrow the gaps of Lu's oxides. With them and with spin–orbit coupling, in one compound of Lu, G₀W₀ from r²SCAN was 0.1 eV (1%) wider than the one measured band gap, of 5.79 eV. In our tests on nine simple compounds of Tl, Pb or Bi, with an extrapolated basis, G₀W₀ from r²SCAN was 0.3 eV too wide on average with spin–orbit coupling."}, "notes": ["For the gap with spin–orbit coupling, each band edge is moved as the coupling moves it in r²SCAN.", "r²SCAN puts lutetium's filled 4f level too high, so the change that the coupling makes there may be far too large.", "Excitons absorb light below this gap: by some tens of meV in a covalent semiconductor, by up to several tenths of an eV in an oxide, and by 1 to 4 eV where molecular ions or separate groups, such as NO₂⁻ or VO₄³⁻, hold them.", "Coordinates of k are in the reciprocal axes of the conventional cell."], "values": {"band_gap_eV": 2.08, "gap_type": "indirect", "valence_top_at": "zone-boundary point k = (0, 1, 0)", "conduction_bottom_at": "Γ", "least_direct_gap_eV": 2.17, "least_direct_gap_at": "Γ", "numerical_error_eV": 0.25, "quasiparticle_weight_at_valence_top": 0.72, "quasiparticle_weight_at_conduction_bottom": 0.77, "gap_between_the_same_states_in_r²SCAN_eV": 0.99, "gap_between_the_same_states_with_bare_exchange_eV": 9.4, "band_gap_with_spin_orbit_eV": 2.08, "least_direct_gap_with_spin_orbit_eV": 2.15}, "structure": {"cell": {"a": 7.169, "b": 10.979, "c": 5.201, "beta": 131.8}, "sites": [["Lu", "4e", 0, 0.134, 0.25], ["Bi", "4e", 0, 0.6065, 0.25], ["O", "8f", 0.1824, 0.2807, 0.672], ["O", "8f", 0.248, 0.0279, 0.761]], "relaxed_in": "r²SCAN", "starting_structure": "a calculated one from the Open Quantum Materials Database"}, "ground_state": {"method": "r²SCAN", "program": "dft", "energy_above_hull_meV_per_atom": 0, "band_gap_eV": 0.99, "band_gap_with_spin_orbit_eV": 0.99, "magnetic_order": "none"}, "notes_on_the_results": {"notes": ["On 96 k-points, with the screening and the empty bands cut off at 100 eV, G₀W₀'s gap is an unconverged 2.06 eV between the two states that form the edges with the basis correction, but before the bands mix. Extrapolating the mesh, from 36 and 96 points, changes that by +0.01 eV. The DFT code's own correction for the incomplete basis, taken from two further runs on that finer mesh, one without it and one with it and with the program's own choice of bands and screening cutoff, changes it by +0.08 eV. The self-energy's off-diagonal terms, which let the bands mix, are from one more run on that mesh, and change the gap by −0.07 eV. The numerical error is about ±0.25 eV, mostly from the basis. The basis's share of that error isn't measured for this crystal, but is taken as 40% of the correction, and at least 0.25 eV. That of the mixing isn't estimated, and is left out.", "G₀W₀ more than doubles r²SCAN's gap, so it depends more than usual on that start. In our tests on 14 such crystals (with an extrapolated basis), a start from HSE06 gave 0.1 to 1.3 eV more, with a median of 0.45.", "Where r²SCAN mixes Lu's filled 4f levels into the valence top, the off-diagonal terms can undo part of that and raise the top, though no second code has checked by how much.", "The weights Z, the gaps between the same states and any remark on the bands' order are for the states before they mix.", "The compact f levels of Lu converge very slowly with the basis in GW, so where they form a band edge, the gap rests on the DFT code's correction for that basis, and may be off by a few tenths of an eV. Its accuracy isn't established for Lu, where the error may be larger.", "Spin–orbit coupling changes r²SCAN's gap by under 0.02 eV.", "With the coupling, r²SCAN's least direct gap is 1.04 eV. Its bands are taken not to be inverted, since the states on the gap's two sides don't exchange their weights on the elements.", "The quasiparticle equation is linearised, but for the off-diagonal terms' effect, which is the difference between its roots with and without them. The weights Z are from the runs without the basis correction.", "The DFT code gives the quasiparticle levels and their correction for the basis, and our own scripts extrapolate them in k-points and interpolate them onto a denser mesh of k-points."]}, "run_times": {"this_property": ["G₀W₀@r²SCAN quasiparticle energies with their ground state (12 atoms, 36 k-points, 410 bands, 100 eV screening cutoff): 1.8 min on 4 vCPUs (Intel Xeon).", "G₀W₀@r²SCAN quasiparticle energies with their ground state (12 atoms, 96 k-points, 410 bands, 100 eV screening cutoff): 1.7 min on 16 vCPUs (Intel Xeon).", "r²SCAN single point with band energies, 2 runs (12 atoms): 12 s (96 k-points, bands at 9 k-points) and 23 s (144 k-points, bands at 37 k-points) on 4 vCPUs (Intel Xeon).", "G₀W₀@r²SCAN quasiparticle energies without the basis correction, with their ground state (12 atoms, 96 k-points, 410 bands, 100 eV screening cutoff): 4.0 min on 4 vCPUs (Intel Xeon).", "G₀W₀@r²SCAN quasiparticle energies with the basis correction, with their ground state (12 atoms, 96 k-points, 283 bands, 100 eV screening cutoff): 4.3 min on 4 vCPUs (Intel Xeon).", "G₀W₀@r²SCAN quasiparticle energies with the basis correction and off-diagonal terms, with their ground state (12 atoms, 96 k-points, 283 bands, 100 eV screening cutoff): 8.4 min on 4 vCPUs (Intel Xeon).", "r²SCAN+SOC single point with band energies, 2 runs (12 atoms, 96 k-points): 10 s (bands at 9 k-points) and 23 s (with a search for the band edges over many further k-points) on 16 vCPUs.", "Together these used 1.9 vCPU-hours."]}}